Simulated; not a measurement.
{"formula": "Ca2AlSi3", "space_group": "Imm2", "property": "Bader charges", "method": {"name": "r²SCAN, with Bader's analysis of the density", "program": "our DFT code", "known_error": "In our tests on over 100 crystals, our DFT code's and VASP's mean charges of an element differed by 0.01 e in the median, and by about 0.3 e at most, in perchlorates, where our DFT code's match a calculation with all the electrons."}, "notes": ["Sites are numbered by element in the order of the structure's list, and are given only where an element's atoms differ by 0.05 e or more.", "A Bader charge is not an oxidation state: in a salt it's usually smaller, and in an alloy it also counts how the atoms share the space.", "Our own script averages the atoms' charges, and gives any maximum of the density on a bond between two like atoms of a non-metal or metalloid to those atoms.", "Electrons between the atoms, as in an electride, count as an atom's unless the density has a maximum there."], "structure": {"cell": {"a": 4.154, "b": 4.273, "c": 14.193}, "sites": [["Ca", "2a", 0, 0, 0], ["Ca", "2b", 0, 0.5, 0.2614], ["Al", "2a", 0, 0, 0.5899], ["Si", "2a", 0, 0, 0.4208], ["Si", "2b", 0, 0.5, 0.6745], ["Si", "2b", 0, 0.5, 0.8372]], "relaxed_in": "r²SCAN", "starting_structure": "a calculated one from the Alexandria database"}, "values": {"mean_charges_e": {"Ca": 1.35, "Al": 1.17, "Si": -1.29}, "charges_of_unlike_sites_e": {"Si1": -1.35, "Si2": -1.77, "Si3": -0.76}, "mean_basin_volumes_Å3": {"Ca": 14.1, "Al": 14.1, "Si": 27.9}}, "ground_state": {"method": "r²SCAN", "program": "our DFT code", "energy_above_hull_meV_per_atom": 39, "magnetic_order": "none"}, "run_times": {"this_property": ["Our DFT code, r²SCAN single point with Bader charges (6 atoms, 768 k-points): 24 s on 4 vCPUs (AMD EPYC)."]}}